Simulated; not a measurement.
{"formula": "ScVNi2Sn2", "space_group": "Pmn2_1", "property": "Mössbauer parameters", "of": {"nucleus": "119Sn"}, "method": {"name": "r²SCAN", "program": "dft", "known_error": "In our tests its isomer shifts missed 27 measured ones by 0.12 mm/s on average, and its splittings were typically a quarter off, and too large for tin(II)."}, "notes": ["The parameters are for atoms at rest. Velocities are for the γ ray of 23.87 keV. The splitting has the sign of eQVzz, for the excited level's tabulated quadrupole moment Q of −132 mb (Stone, IAEA, INDC(NDS)-0833, 2021). A site's number counts its element's sites in the structure's order.", "The isomer shift is against CaSnO₃ or SnO₂, from the density at the nucleus by a straight line that is fitted to the measured shifts of 27 sites. How well it ranks similar crystals hasn't been tested.", "Spin–orbit coupling is left out, which can move the gradients at and beside Sn. In our tests it moved some heavy elements' by next to nothing, and Bi's in Bi₂Se₃ by over half.", "Where the asymmetry is near 1, the signs and Vzz's axis say little.", "The remaining notes are on the crystal's structure and ground state.", "In an intermetallic compound, boride, carbide or silicide of a transition metal, the gap in r²SCAN can be too wide as well as too narrow."], "values": {"sites": {"Sn1": {"isomer_shift_mm_per_s": 1.58, "quadrupole_splitting_mm_per_s": -0.12, "Vzz_1e21_V_per_m2": 1.48, "asymmetry": 0.25, "Vzz_axis": "along b"}, "Sn2": {"isomer_shift_mm_per_s": 1.54, "quadrupole_splitting_mm_per_s": -0.11, "Vzz_1e21_V_per_m2": 1.24, "asymmetry": 0.84, "Vzz_axis": "at 39° to its shortest bond (to Ni)"}}, "mean_isomer_shift_mm_per_s": 1.56}, "structure": {"cell": {"a": 4.204, "b": 8.392, "c": 5.965}, "sites": [["Sc", "2a", 0, 0.1224, 0], ["V", "2a", 0, 0.6257, 0.0203], ["Ni", "2a", 0, 0.3881, 0.2725], ["Ni", "2a", 0, 0.8558, 0.2431], ["Sn", "2a", 0, 0.1304, 0.4968], ["Sn", "2a", 0, 0.6214, 0.5264]], "relaxed_in": "r²SCAN", "starting_structure": "a calculated one from the Open Quantum Materials Database"}, "ground_state": {"method": "r²SCAN", "program": "dft", "energy_above_hull_meV_per_atom": 0, "magnetic_order": "none"}, "notes_on_the_results": {"notes": ["By Löwdin's projections, Sn1's valence shell holds 1.43 s and 3.33 p electrons, of which the p orbital along the axis of Vzz holds 1.11 electrons, and the two across it 1.11 each on average; Sn2's valence shell holds 1.44 s and 3.28 p electrons, of which the p orbital along the axis of Vzz holds 1.08 electrons, and the two across it 1.10 each on average. These counts move charge from anions to cations, so they compare only between sites with like neighbours, and to about 0.03 electron. In our tests an imbalance of under 0.2 electron followed the gradient poorly. In a few test crystals an s electron was worth about +3.6 mm/s of shift, and a p electron −0.4."]}, "run_times": {"this_property": ["r²SCAN single point with electric field gradients (12 atoms, 200 k-points): 43 s on 4 vCPUs (AMD EPYC).", "r²SCAN single point (12 atoms, 200 k-points): 49 s on 4 vCPUs (AMD EPYC).", "Together these used 6.1 vCPU-minutes."]}}